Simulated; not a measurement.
{"material": "amorphous SiO₂/largely crystalline HfO₂ with an oxide layer of 75% B and 25% Ag", "family": "dipole layers between amorphous silica and largely crystalline hafnia", "design": {"dopant": "Ag", "codopant": "B", "share": 75}, "added_cations_1e14_per_cm2": {"Ag": 1.81, "B": 5.44}, "method": "Learned potentials made this structure. NEP89 quenched the two films, and PET-MAD relaxed them, and then, with every mass set to 25 u, melted the middle of the stack at 5000 K, held it at 3200 K for 4.5 ps, cooled it to 1400 K in 9 ps and then to 100 K, and relaxed it. r²SCAN at 500 eV (PAW, Γ point, dipole correction) then relaxed it for up to 12 steps, towards 0.12 eV/Å. Atoms tagged 0 stayed where the potentials put them, and those tagged 2 moved as one body. The undoped stacks' and crystalline oxides' values were calculated beforehand in the DFT code, with the same PAW files. A threshold shift is the vacuum step of a blank, which is the same stack with a layer of HfO₂, less this stack's.", "check_against_measurements": "This method missed its check: for six elements, differences between mean shifts were 0.32 V off, where 0.25 was allowed and predicting no change gives 0.44. That supports a large change's direction, and not its size. The other quantities are unchecked. No measured shift was compared for Ag. No measured shift was compared for B.", "limits": "There is no silicon channel, gate metal or fixed charge, and the layer was put at the interface by hand. The potentials have no explicit long-range electrostatics. PET-MAD's energies favour large dipoles more than r²SCAN's do, so it probably exaggerates differences between layers. The slab's free faces can set its gap. The melt's height is fixed by an assumed volume for each oxide, which the added thickness mostly repeats.", "note": "This is one small glass. Its step scatters from glass to glass by 0.6 to 1.2 V, depending on the layer, so only the mean of many is a prediction. A state's shares are as the DFT code divides it among the atoms, and another division would give other shares.", "zero_of_the_shifts": "The blank only adds HfO₂ to HfO₂, which should shift nothing, yet its vacuum step lies 0.26 ± 0.05 V from that of the stack with no layer, for an unknown cause. So the zero of these shifts is unsure by about that much, and those from the blank were mostly more negative than the measured ones.", "threshold_shift_of_all_cells_V": {"mean": -0.613, "standard_error": 0.095, "cells": 127, "mean_from_the_stack_with_no_layer": -0.352}, "r2SCAN": {"vacuum_step_hafnia_less_silica_eV": -1.405, "slab_gap_eV": 3.73, "highest_filled_state_shares": {"Si": 0.0, "O": 0.77, "Hf": 0.03, "Ag": 0.18, "B": 0.01}, "lowest_empty_state_shares": {"Si": 0.05, "O": 0.48, "Hf": 0.07, "Ag": 0.35, "B": 0.05}, "threshold_shift_V": -0.687, "largest_force_left_eV_per_angstrom": 0.094, "dopants": {"Ag": {"effective_coordination_number": 3.96, "oxygen_bond_angstrom": 2.457, "share_of_its_oxygens_on_Si": 0.12, "share_of_its_oxygens_on_Hf": 0.75}, "B": {"effective_coordination_number": 2.8, "oxygen_bond_angstrom": 1.358, "share_of_its_oxygens_on_Si": 0.12, "share_of_its_oxygens_on_Hf": 0.81}}, "Si_O_Si_bridges": 45, "oxygens_on_one_Si": 6, "O_O_bonds": 0}, "structure_from_the_learned_potentials": {"cell_angstrom": [10.5, 10.5, 29.0], "elements": "Si O Si Si Si O O O O Si O O Si O O O O O Si O O Si O O Si Si O Si O Si O O O O Si O O Si O Si O O O Si Si O Si Si Si O Si O O O Si O O O O O O O O Si O O O O O Si O O O Hf Hf Hf Hf Hf Hf O Hf O Hf O O O O O Hf Hf O O O O Hf O O O Hf O O O O O Hf O O O O Hf Hf Hf Hf O O O O O O O O Hf O Hf O O O Hf O O O O Hf O O O O Hf O Hf O O Hf O Ag B B O O Ag O O O B O B O O B O B O", "tags": "111101100011101111100011001001100010010001111001001111000110010000110111121221211111212122211222211112121211212212112211112112211122112222221222111111111111111111", "positions_angstrom": [[9.542, 9.067, 11.956], [8.526, 10.375, 12.094], [5.663, 8.653, 11.493], [2.67, 7.943, 9.54], [8.864, 7.868, 6.591], [9.879, 2.202, 12.16], [3.224, 5.547, 12.378], [5.533, 2.681, 6.928], [7.373, 4.471, 6.288], [2.384, 2.802, 9.144], [5.68, 9.446, 12.957], [9.385, 4.121, 10.551], [4.796, 5.525, 11.958], [10.433, 10.126, 8.819], [3.145, 9.448, 9.236], [8.766, 1.336, 9.962], [9.261, 8.199, 10.577], [3.3, 1.605, 9.9], [8.049, 7.581, 9.693], [9.747, 3.645, 5.639], [7.304, 3.575, 8.732], [9.928, 2.061, 6.019], [5.213, 7.131, 11.989], [0.536, 9.716, 11.787], [4.35, 5.27, 9.048], [6.373, 3.944, 7.438], [2.372, 7.964, 11.138], [0.784, 9.171, 7.807], [3.167, 4.187, 8.929], [2.081, 4.947, 13.386], [0.94, 4.253, 12.416], [6.188, 0.344, 5.909], [8.029, 0.079, 7.755], [1.421, 7.861, 8.492], [0.128, 3.412, 11.304], [2.064, 2.247, 7.68], [4.922, 0.519, 8.262], [6.188, 2.798, 12.939], [10.311, 8.581, 6.67], [8.949, 4.845, 6.421], [3.718, 6.763, 9.127], [1.619, 8.322, 13.716], [9.392, 8.151, 13.255], [8.499, 4.591, 9.289], [4.08, 0.199, 9.58], [1.906, 10.106, 7.123], [2.13, 1.106, 6.547], [8.555, 1.397, 11.549], [5.07, 1.144, 6.762], [5.334, 5.141, 7.779], [4.521, 0.114, 13.148], [3.08, 10.2, 12.53], [4.996, 10.018, 10.756], [7.855, 5.978, 9.834], [7.746, 10.481, 6.149], [3.649, 1.097, 5.963], [9.071, 6.394, 5.916], [5.08, 5.008, 10.45], [5.616, 4.33, 12.776], [9.815, 1.931, 7.648], [0.899, 1.515, 5.548], [6.371, 0.492, 17.554], [9.45, 4.824, 7.978], [9.256, 0.728, 8.587], [8.181, 7.773, 8.076], [7.981, 8.925, 5.709], [2.934, 4.032, 14.412], [7.2, 2.258, 11.775], [8.751, 1.072, 5.432], [1.913, 9.028, 12.332], [6.773, 8.331, 10.368], [1.117, 2.951, 10.12], [0.844, 5.415, 17.606], [7.091, 9.094, 23.139], [2.191, 4.6, 16.183], [8.841, 6.51, 22.04], [5.338, 1.259, 22.038], [3.5, 4.766, 19.36], [5.339, 6.508, 22.041], [3.503, 6.091, 17.71], [5.061, 7.526, 18.208], [8.979, 10.241, 17.744], [10.332, 10.355, 19.417], [1.262, 2.887, 16.22], [1.838, 10.389, 23.509], [7.456, 2.846, 18.359], [0.094, 5.102, 21.561], [1.765, 3.475, 19.508], [0.09, 9.097, 23.14], [1.839, 6.509, 22.045], [0.086, 10.351, 21.556], [8.805, 1.006, 19.973], [0.657, 0.336, 17.476], [3.587, 10.346, 21.554], [0.09, 3.845, 23.142], [7.09, 2.372, 21.75], [1.837, 2.695, 23.565], [1.855, 6.094, 19.932], [0.032, 7.774, 14.934], [5.42, 1.05, 19.888], [9.206, 6.538, 19.801], [8.841, 7.946, 23.567], [0.189, 8.307, 19.059], [5.339, 10.387, 23.51], [7.183, 10.366, 19.276], [0.09, 7.627, 21.75], [8.4, 2.744, 16.217], [8.833, 4.028, 20.142], [8.837, 10.388, 23.514], [3.774, 10.275, 19.484], [8.841, 1.259, 22.04], [3.59, 9.095, 23.138], [0.039, 4.637, 19.433], [1.839, 7.949, 23.568], [5.264, 3.688, 19.359], [6.806, 7.532, 17.174], [7.091, 10.345, 21.554], [3.589, 7.621, 21.752], [8.923, 6.98, 16.138], [1.367, 7.931, 16.393], [4.437, 8.554, 16.381], [5.363, 2.21, 17.896], [0.089, 2.379, 21.747], [1.792, 2.075, 17.968], [8.629, 8.88, 19.84], [7.09, 7.622, 21.751], [8.836, 5.137, 23.511], [1.716, 7.256, 18.122], [3.182, 8.522, 18.779], [3.577, 1.012, 17.896], [5.34, 2.695, 23.564], [3.586, 5.094, 21.558], [7.148, 4.627, 19.432], [7.776, 5.492, 17.732], [7.087, 5.096, 21.556], [3.588, 2.372, 21.75], [5.337, 5.136, 23.514], [3.588, 3.843, 23.141], [8.841, 2.696, 23.567], [1.837, 1.261, 22.036], [5.32, 6.212, 19.734], [5.34, 7.946, 23.565], [7.09, 3.843, 23.139], [1.839, 5.138, 23.521], [7.452, 9.46, 15.91], [7.142, 2.851, 15.581], [9.457, 7.843, 19.551], [5.001, 1.653, 12.989], [7.213, 2.758, 14.212], [10.166, 2.547, 14.607], [9.915, 2.96, 18.108], [1.771, 0.709, 19.798], [5.562, 9.055, 19.384], [4.325, 9.515, 15.616], [9.95, 9.722, 15.609], [7.902, 6.651, 16.976], [1.224, 5.781, 14.545], [3.381, 3.523, 17.571], [10.023, 10.27, 16.829], [4.262, 0.014, 14.825], [8.64, 2.846, 17.614], [5.948, 2.997, 16.176]]}, "structure_after_r2SCAN": {"cell_angstrom": [10.5, 10.5, 29.0], "elements": "Si O Si Si Si O O O O Si O O Si O O O O O Si O O Si O O Si Si O Si O Si O O O O Si O O Si O Si O O O Si Si O Si Si Si O Si O O O Si O O O O O O O O Si O O O O O Si O O O Hf Hf Hf Hf Hf Hf O Hf O Hf O O O O O Hf Hf O O O O Hf O O O Hf O O O O O Hf O O O O Hf Hf Hf Hf O O O O O O O O Hf O Hf O O O Hf O O O O Hf O O O O Hf O Hf O O Hf O Ag B B O O Ag O O O B O B O O B O B O", "tags": "111101100011101111100011001001100010010001111001001111000110010000110111121221211111212122211222211112121211212212112211112112211122112222221222111111111111111111", "positions_angstrom": [[9.579, 8.992, 11.951], [8.569, 10.309, 12.113], [5.679, 8.624, 11.476], [2.677, 7.947, 9.523], [8.864, 7.868, 6.591], [9.873, 2.145, 12.132], [3.278, 5.488, 12.368], [5.533, 2.681, 6.928], [7.373, 4.471, 6.288], [2.384, 2.802, 9.144], [5.727, 9.4, 12.944], [9.352, 4.074, 10.54], [4.844, 5.482, 11.941], [10.433, 10.126, 8.819], [3.13, 9.462, 9.231], [8.76, 1.3, 9.963], [9.3, 8.198, 10.532], [3.31, 1.611, 9.908], [8.07, 7.574, 9.687], [9.747, 3.645, 5.639], [7.304, 3.575, 8.732], [9.928, 2.061, 6.019], [5.25, 7.092, 11.972], [0.573, 9.655, 11.851], [4.35, 5.27, 9.048], [6.373, 3.944, 7.438], [2.407, 7.933, 11.118], [0.784, 9.171, 7.807], [3.167, 4.187, 8.929], [2.12, 4.793, 13.285], [0.949, 4.246, 12.284], [6.188, 0.344, 5.909], [8.029, 0.079, 7.755], [1.421, 7.861, 8.492], [0.1, 3.356, 11.257], [2.064, 2.247, 7.68], [4.922, 0.519, 8.262], [6.2, 2.724, 12.893], [10.311, 8.581, 6.67], [8.949, 4.845, 6.421], [3.718, 6.763, 9.127], [1.678, 8.111, 13.664], [9.418, 7.968, 13.166], [8.494, 4.586, 9.282], [4.081, 0.199, 9.582], [1.906, 10.106, 7.123], [2.13, 1.106, 6.547], [8.546, 1.324, 11.544], [5.07, 1.144, 6.762], [5.334, 5.141, 7.779], [4.552, 0.038, 13.201], [3.106, 10.107, 12.609], [4.986, 9.978, 10.749], [7.872, 5.975, 9.839], [7.746, 10.481, 6.149], [3.649, 1.097, 5.963], [9.071, 6.394, 5.916], [5.109, 4.986, 10.427], [5.653, 4.267, 12.743], [9.815, 1.931, 7.648], [0.899, 1.515, 5.548], [6.463, 0.005, 17.331], [9.45, 4.824, 7.978], [9.256, 0.728, 8.587], [8.181, 7.773, 8.076], [7.981, 8.925, 5.709], [2.919, 3.707, 14.176], [7.158, 2.145, 11.705], [8.751, 1.072, 5.432], [1.952, 8.937, 12.348], [6.798, 8.324, 10.363], [1.076, 2.892, 10.065], [0.938, 4.951, 17.386], [7.185, 8.559, 22.93], [2.295, 4.122, 16.022], [8.935, 5.975, 21.831], [5.433, 0.723, 21.828], [3.604, 4.276, 19.156], [5.433, 5.973, 21.832], [3.575, 5.602, 17.444], [5.141, 7.028, 17.961], [9.037, 9.674, 17.576], [10.427, 9.833, 19.232], [1.412, 2.383, 16.035], [1.932, 9.854, 23.299], [7.551, 2.352, 18.19], [0.188, 4.566, 21.352], [1.86, 2.979, 19.313], [0.184, 8.562, 22.931], [1.933, 5.973, 21.835], [0.181, 9.816, 21.347], [8.906, 0.488, 19.765], [0.667, -0.068, 17.313], [3.682, 9.811, 21.344], [0.184, 3.31, 22.933], [7.185, 1.836, 21.541], [1.932, 2.16, 23.356], [1.958, 5.596, 19.716], [0.097, 7.457, 14.806], [5.519, 0.529, 19.676], [9.303, 6.02, 19.595], [8.935, 7.411, 23.358], [0.301, 7.794, 18.927], [5.433, 9.852, 23.301], [7.292, 9.846, 19.043], [0.185, 7.092, 21.54], [8.485, 2.28, 16.045], [8.924, 3.541, 19.948], [8.932, 9.852, 23.305], [3.883, 9.75, 19.282], [8.935, 0.724, 21.83], [3.684, 8.56, 22.929], [0.122, 4.136, 19.219], [1.934, 7.413, 23.359], [5.357, 3.188, 19.191], [6.854, 7.038, 16.904], [7.186, 9.81, 21.345], [3.683, 7.086, 21.543], [9.015, 6.569, 15.964], [1.313, 7.705, 16.338], [4.527, 8.242, 16.209], [5.452, 1.715, 17.722], [0.184, 1.844, 21.538], [1.907, 1.573, 17.794], [8.716, 8.352, 19.66], [7.185, 7.086, 21.542], [8.931, 4.602, 23.302], [1.793, 6.78, 17.915], [3.281, 8.002, 18.583], [3.674, 0.49, 17.695], [5.434, 2.16, 23.355], [3.68, 4.559, 21.349], [7.244, 4.14, 19.226], [7.865, 5.031, 17.524], [7.182, 4.56, 21.347], [3.683, 1.837, 21.541], [5.432, 4.601, 23.305], [3.683, 3.308, 22.932], [8.936, 2.161, 23.358], [1.931, 0.725, 21.827], [5.383, 5.716, 19.499], [5.434, 7.411, 23.355], [7.184, 3.308, 22.93], [1.934, 4.603, 23.312], [7.535, 8.979, 15.607], [7.24, 2.526, 15.444], [9.56, 7.331, 19.379], [5.014, 1.58, 13.031], [7.304, 2.688, 14.091], [10.325, 1.901, 14.503], [10.002, 2.516, 17.9], [1.878, 0.193, 19.599], [5.665, 8.547, 19.132], [4.428, 9.316, 15.601], [9.97, 9.454, 15.38], [7.979, 6.19, 16.762], [1.323, 5.556, 14.51], [3.494, 3.029, 17.399], [10.05, 9.861, 16.652], [4.348, -0.131, 14.874], [8.725, 2.372, 17.433], [6.04, 2.581, 16.043]]}, "run_times": ["melt and quench of 2 cells with the learned potential PET-MAD, 64 runs (162 atoms): 2,825 to 5,617 s each on 4 vCPUs (AMD EPYC, Intel Xeon).", "r²SCAN relaxation, 127 runs (162 atoms): 125 to 1,172 s each on 16 vCPUs (AMD EPYC, Intel Xeon).", "HSE06 single point, 4 runs (162 atoms): 470 to 717 s each on 16 vCPUs (AMD EPYC, Intel Xeon)."]}